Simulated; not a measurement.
{"formula": "AgCuGeSe3", "space_group": "Cc", "property": "point defect", "of": {"defect": "Sb on Ge's site"}, "method": {"name": "HSE06 supercell at one k-point, with the atoms held where r²SCAN left them after a search in PBEsol, and corrected for its size", "program": "VASP 6.6.1, with our DFT code for the band gap and the permittivities, and pydefect 0.10.1 for the correction", "known_error": "Twenty donors' levels were 0.13 eV from measured ones on average, but the eight deeper than 0.1 eV were 0.3 off and the worst 1.2; those tests had no host whose gap r²SCAN closes."}, "notes": ["Only the nearest neighbours are listed, so longer bonds may be left out.", "The remaining notes are on the crystal's structure and ground state.", "r²SCAN puts Cu's and Ag's filled d levels too high, so such a compound's gap is typically 0.6 to 1.1 eV too narrow, and can close."], "caution": "Some of these results are doubtful; see the notes after them.", "values": {"host_band_gap_eV": 0.45, "stable_charges": [0, -1], "further_charges_may_be_stable": true, "transition_levels": [{"charges": "0/-1", "above_valence_band_eV": null, "below_conduction_band_eV": null}]}, "structure": {"cell": {"a": 7.029, "b": 12.172, "c": 7.079, "beta": 111.36}, "sites": [["Ag", "4a", 0, 0.2505, 0], ["Cu", "4a", -0.0023, 0.0849, 0.4864], ["Ge", "4a", 0.0222, 0.417, 0.5151], ["Se", "4a", 0.3703, 0.0724, 0.6349], ["Se", "4a", 0.3823, 0.4305, 0.6252], ["Se", "4a", 0.4028, 0.2474, 0.103]], "relaxed_in": "r²SCAN", "starting_structure": "a calculated one from the Materials Project"}, "ground_state": {"method": "r²SCAN", "program": "our DFT code", "energy_above_hull_meV_per_atom": 20, "magnetic_order": "none"}, "notes_on_the_results": {"notes": ["Charges from +1 to −1 were calculated, in a supercell of 48 atoms whose images lie 10.8 Å apart. There, at one mean-value k-point, away from Γ, VASP relaxed ten defect structures with PBEsol, and then, with r²SCAN, the best at each charge that the defect held. A relaxation stops, often at its first step in the second functional, once it is predicted to gain under 4 meV more in the first or 8 meV in the second, and that gain is counted. One that runs out of steps may have up to 50 meV left. The size correction (after Kumagai and Oba) uses a static permittivity of 12.9 to 15.9 by axis, from our DFT code's perturbation theory with r²SCAN. That functional gives this crystal a direct gap of only 0.15 eV, so the permittivity is a rough one, from a coarse k-mesh that avoids the points of high symmetry.", "VASP then ran HSE06 on two of the defect's structures and on the perfect cell, with the atoms held. Those are the states that were stable in r²SCAN or might become so, and the hybrid hasn't tested any other charge. The valence-band top is the perfect cell's highest level, moved by r²SCAN's step from its k-point to the true top, and the gap of 0.5 eV is HSE06's by our DFT code.", "A carrier is widely spread in the hybrid. In so small a cell its exchange with itself and the size correction then make its level too deep, so that isn't settled. In our tests such acceptors came out 0.15 to 0.35 eV deeper than measured.", "As the Fermi level rises through the gap, the defect's charge goes from 0 to −1. (0/−1) isn't settled, and came out 0.33 eV above the valence-band top and 0.12 eV below the conduction-band bottom. No positive state was found to be stable in the gap.", "Counting from the valence-band top, the study from r²SCAN's energies, in the same gap, has (0/−1) shallow, about 0.16 eV from the valence-band top by a hydrogen-like model. Not all of that study's levels are settled.", "At a charge of 0, with one unpaired electron and 47% of the atoms' spin on three Se and one Sb, it has 4 Se at 2.59 to 2.94 Å, where Ge had 4 Se at 2.34 to 2.51 Å, and lies 0.3 Å off the site. At a charge of −1, it has 4 Se at 2.61 to 3.03 Å, where Ge had 4 Se at 2.34 to 2.51 Å, and lies 0.4 Å off the site.", "At a charge of 0 a carrier has a wide orbital, which in so small a cell gains up to 0.12 eV too much by exchange with itself, so it may be bound that much less.", "The study in r²SCAN has this doubt. By a count of its electrons it could be a donor, but no run at a positive charge gave a state that is counted. r²SCAN's valence band lies above HSE06's, and may cover a donor level. So any level near that band may be wrong, and a positive charge may be stable."]}, "run_times": {"this_property": ["Our DFT code, r²SCAN single point (12 atoms, 32 k-points): 19 s on 4 vCPUs (AMD EPYC).", "Our DFT code, HSE06 single point with band energies, 2 runs (12 atoms, 63 k-points): 5.2 min (bands at 4 k-points) and 10 min (bands at 5 k-points) on 16 vCPUs.", "Our DFT code, HSE06 single point (12 atoms, 63 k-points): 2.1 min on 16 vCPUs (AMD EPYC).", "Our DFT code, r²SCAN single point with band energies (12 atoms, 4×4×4 k-mesh, bands at 4 k-points): 10 s on 16 vCPUs (Intel Xeon).", "Our DFT code, r²SCAN DFPT permittivity and Born charges with their ground state (12 atoms, 3×3×3 k-mesh): 13 min on 4 vCPUs (AMD EPYC).", "Our DFT code, r²SCAN DFPT Γ-point phonons with their ground state (12 atoms, 3×3×3 k-mesh): 2.2 min on 4 vCPUs (AMD EPYC 9R45).", "pydefect, finite-size charge corrections, 10 runs: 2 s each on 4 vCPUs, summing to 20 s.", "Its runs, timed or not, include those on the perfect crystal, and the semilocal search for the defect's structures."]}}